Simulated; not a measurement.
{"formula": "Y3Mn2Ga9", "space_group": "Immm", "property": "relaxed structure and formation energy", "method": {"name": "r²SCAN", "program": "dft", "known_error": "On magnetic metals in our tests, it missed measured formation enthalpies by 0.08 eV per atom and volumes by 2% on average. Its competing phases and elements may have used any of our builds. Put on one zero, their energies agreed within 0.13 meV per atom in nine of ten, but about one magnetic run in fifty ended in another state."}, "notes": ["A learned potential took the relaxation's first steps, and DFT finished it. No distortion of lower symmetry was looked for, except any that an order of spins or orbitals brings, so the crystal may be unstable against one.", "The hull is built from a list of measured and predicted phases of these elements, in the same method. Most of those were relaxed by a learned potential and then loosely by DFT, which in a few left the potential's cell as it was.", "In our tests the cohesive energies of 22 transition metals missed by 0.4 eV per atom on average, and a compound carries its elements' errors in proportion.", "The states at the Fermi level are averaged over about 0.1 eV.", "A label such as Y1 counts that element's sites, in the structure's order.", "The formation energy is relative to hcp Y (ferromagnetic in r²SCAN, unlike the real metal; the moments lower that metal by about 40 meV per Y atom), antiferromagnetic δ-Mn (lower in r²SCAN than its usual form) and α-Ga.", "Our list of phases has no other structure of this formula, so none was compared.", "r²SCAN can give a metal moments that are too large, or that the real one lacks, and can choose the wrong order."], "values": {"formation_energy_eV_per_atom": -0.553, "energy_above_hull_meV_per_atom": 23, "cohesive_energy_eV_per_atom": 3.72, "band_gap_eV": 0.0, "states_at_fermi_level_per_eV_per_atom": 0.29, "unenhanced_sommerfeld_coefficient_mJ_per_K2_per_mol_of_atoms": 0.68, "density_g_per_cm3": 6.6, "volume_Å3_per_atom": 18.04, "magnetic_order": "antiferromagnetic", "kind_of_order_is_decided_in_this_method": true, "net_moment_μB_per_formula_unit": 0.0, "dimensions_of_bonding": 3, "is_polar": false, "nearest_neighbours_Å": {"Ga–Ga": 2.52, "Mn–Ga": 2.62, "Y–Ga": 3.04}, "neighbours": {"Y1": "12 Ga (8 at 3.15 and 4 at 3.18 Å)", "Y2": "14 Ga at 3.04 to 3.48 Å and 2 Mn at 3.09 Å", "Mn": "8 Ga (2 at 2.62, 2 at 2.70 and 4 at 2.74 Å) and 2 Y at 3.09 Å", "Ga1": "4 Ga at 2.68 Å, 4 Mn at 2.70 Å and 4 Y at 3.32 Å", "Ga2": "4 Ga (2 at 2.52, 1 at 2.68 and 1 at 2.80 Å), 2 Mn at 2.74 Å and 4 Y (2 at 3.04, 1 at 3.18 and 1 at 3.39 Å)", "Ga3": "4 Ga (2 at 2.52, 1 at 2.56 and 1 at 2.80 Å), 1 Mn at 2.62 Å and 5 Y (2 at 3.07, 2 at 3.15 and 1 at 3.48 Å)"}, "shortest_distances_of_other_pairs_Å": {"Mn–Mn": 3.41, "Y–Y": 3.82}, "lowest_mixture_of_other_formulas": [{"formula": "Y2MnGa6", "space_group": "Fm-3m", "share_of_atoms": 0.643, "formation_energy_eV_per_atom": -0.586, "structure_is_by_analogy": true}, {"formula": "YGa2", "space_group": "P6/mmm", "share_of_atoms": 0.214, "formation_energy_eV_per_atom": -0.773, "structure_is_from": "the Materials Project"}, {"formula": "MnGa", "space_group": "P4/mmm", "share_of_atoms": 0.143, "formation_energy_eV_per_atom": -0.236, "structure_is_from": "the Materials Project"}], "energy_above_that_mixture_meV_per_atom": 23}, "structure": {"cell": {"a": 4.189, "b": 9.411, "c": 12.812}, "sites": [["Y", "2a", 0, 0, 0], ["Y", "4i", 0, 0, 0.2985], ["Mn", "4h", 0, 0.1812, 0.5], ["Ga", "2d", 0.5, 0, 0.5], ["Ga", "8l", 0, 0.2835, 0.1354], ["Ga", "8l", 0, 0.3639, 0.3456]], "relaxed_in": "r²SCAN", "before_relaxation": {"source": "a calculated one from the Alexandria database", "space_group": "Immm", "cell": {"a": 4.211, "b": 9.494, "c": 12.697}, "sites": [["Y", "2a", 0, 0, 0], ["Y", "4i", 0, 0, 0.2992], ["Mn", "4h", 0, 0.1781, 0.5], ["Ga", "2d", 0.5, 0, 0.5], ["Ga", "8l", 0, 0.2846, 0.1343], ["Ga", "8l", 0, 0.3633, 0.3473]]}}, "notes_on_the_results": {"notes": ["It has no gap, as the valence and conduction bands overlap, by at least 0.46 eV."]}, "run_times": {"relaxation_and_ground_state": ["The learned potential PET-OMat, first guess at the structure, which DFT may not use (14 atoms): 9 s on 4 vCPUs (AMD EPYC).", "r²SCAN single point (14 atoms, 40 k-points, spin-polarised): 22 s on 4 vCPUs (Intel Xeon).", "r²SCAN single point, 16 runs (spin-polarised): from 8 s (14 atoms, 216 k-points, light settings) to 75 s (28 atoms, 150 k-points, light settings) on 16 vCPUs, summing to 8.7 min.", "r²SCAN relaxation, 2 runs (spin-polarised): 29 s (28 atoms, 84 k-points, 5 steps) and 47 s (14 atoms, 160 k-points, 6 steps) on 16 vCPUs.", "r²SCAN single point with band energies, 3 runs (28 atoms, 192 k-points, spin-polarised): from 64 s (bands at 117 k-points) to 78 s (bands at 31 k-points) on 16 vCPUs, summing to 3.5 min.", "Together these used 3.6 vCPU-hours."]}}